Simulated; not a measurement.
{"formula": "LiVO(PO4)·2H2O", "space_group": "Cmce", "property": "electric field gradients and quadrupole couplings", "method": {"name": "r²SCAN+U (U = 1 eV on V)", "program": "dft", "known_error": "In our tests on 74 crystals, none a known magnet or with a U, 83 quadrupole couplings lay typically 10% from the measured ones, but small ones can be far off, and in four salts with nearly degenerate d orbitals Fe's Mössbauer splittings were mostly 1.6 to 3 times too large."}, "notes": ["The gradients are for atoms at rest. Vzz is the tensor's principal value of largest size. A coupling is the size of eQVzz/h, for the isotope's tabulated quadrupole moment Q (Stone, IAEA, INDC(NDS)-0833, 2021). A site's number counts its element's sites in the structure's order.", "The gradients are those of the magnetic state, whose order, uneven filling of the orbitals or slight distortion can give a site a gradient or an asymmetry that the structure's symmetry forbids. Where it makes a site's atoms differ, the largest is given. An NQR line leaves out the hyperfine field of that order, which would split it.", "Our tests had no ²H. Where water or a CH₃, NH₃ or NH₄ group turns, a measured coupling is an average, and can be far smaller.", "The remaining notes are on the crystal's structure and ground state.", "r²SCAN+U can choose the wrong magnetic order, or give one to a crystal that really has none.", "A U can give moments to a compound with one d electron that really has none, as it does the metal SrVO₃, and VO₂, whose ions really pair."], "caution": "Some of these results are doubtful; see the notes after them.", "structure": {"cell": {"a": 8.984, "b": 8.997, "c": 12.684}, "sites": [["Li", "8f", 0, 0.1211, 0.0662], ["V", "8f", 0, 0.1206, 0.7092], ["H", "16g", 0.0835, 0.1472, 0.4632], ["H", "16g", 0.2278, 0.0177, 0.939], ["P", "8e", 0.25, 0.1262, 0.25], ["O", "8d", 0.1638, 0, 0], ["O", "8f", 0, 0.1056, 0.8337], ["O", "8f", 0, 0.1675, 0.5096], ["O", "16g", 0.1485, 0.2202, 0.1794], ["O", "16g", 0.1574, 0.0293, 0.327]], "relaxed_in": "r²SCAN+U (U = 1 eV on V)", "starting_structure": "a measured one from the Crystallography Open Database"}, "values": {"sites": {"Li": {"Vzz_1e21_V_per_m2": 0.078, "asymmetry": 0.36, "isotope": "7Li", "quadrupole_coupling_size_MHz": 0.076, "highest_NQR_line_MHz": 0.039}, "V": {"Vzz_1e21_V_per_m2": 8.22, "asymmetry": 0.01, "Vzz_axis": "along c (towards a neighbouring O)", "isotope": "51V", "quadrupole_coupling_size_MHz": 10.3, "highest_NQR_line_MHz": 2.22}, "H1": {"Vzz_1e21_V_per_m2": 3.97, "asymmetry": 0.11, "isotope": "2H", "quadrupole_coupling_size_MHz": 0.274, "highest_NQR_line_MHz": 0.213}, "H2": {"Vzz_1e21_V_per_m2": 3.53, "asymmetry": 0.14, "isotope": "2H", "quadrupole_coupling_size_MHz": 0.244, "highest_NQR_line_MHz": 0.191}, "P": {"Vzz_1e21_V_per_m2": 0.65, "asymmetry": 0.99}, "O1": {"Vzz_1e21_V_per_m2": -13.5, "asymmetry": 0.83, "isotope": "17O", "quadrupole_coupling_size_MHz": 8.33, "highest_NQR_line_MHz": 2.27}, "O2": {"Vzz_1e21_V_per_m2": -2.27, "asymmetry": 0.11, "isotope": "17O", "quadrupole_coupling_size_MHz": 1.41, "highest_NQR_line_MHz": 0.421}, "O3": {"Vzz_1e21_V_per_m2": -15.2, "asymmetry": 0.7, "isotope": "17O", "quadrupole_coupling_size_MHz": 9.41, "highest_NQR_line_MHz": 2.62}, "O4": {"Vzz_1e21_V_per_m2": 9.52, "asymmetry": 0.35, "isotope": "17O", "quadrupole_coupling_size_MHz": 5.89, "highest_NQR_line_MHz": 1.73}, "O5": {"Vzz_1e21_V_per_m2": 9.3, "asymmetry": 0.46, "isotope": "17O", "quadrupole_coupling_size_MHz": 5.76, "highest_NQR_line_MHz": 1.66}}}, "ground_state": {"method": "r²SCAN+U", "program": "dft", "energy_above_hull_meV_per_atom": 16, "magnetic_order": "ferromagnetic", "kind_of_order_is_decided_in_this_method": false}, "notes_on_the_results": {"notes": ["Among the atoms of V, Vzz lies along 2 different directions.", "By Löwdin's projections, V's d orbitals hold 3.22 electrons, and dxy + dx²−y² − (dxz + dyz)/2 − dz² is +0.32, with z along the axis of Vzz. These counts move charge from anions to cations, so they compare only between sites with like neighbours, and to about 0.03 electron. A positive imbalance makes Vzz more positive, but uneven p orbitals, which aren't counted, often outweigh it.", "Where the asymmetry is near 1, Vzz's sign and axis say little.", "The remaining notes are on the crystal's structure and ground state.", "The magnetic order is undecided, since the lowest states are too close to rank with confidence.", "The gap depends on the order: in r²SCAN+U and on the same k-points, another state, with opposed spins and no net moment, has a gap that is 0.28 eV wider.", "The electrons with a U may settle in several states, and this is the lowest that a search found in this cell."]}, "run_times": {"this_property": ["r²SCAN+U single point with electric field gradients (56 atoms, 72 k-points, spin-polarised): 48 s on 16 vCPUs (AMD EPYC).", "r²SCAN+U single point (56 atoms, 72 k-points, spin-polarised): 65 s on 16 vCPUs (AMD EPYC).", "Together these used 30 vCPU-minutes."]}}